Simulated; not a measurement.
{"title": "Electromigration: the electrons' wind on Si as it jumps into a vacancy of ScSi", "method": "Plane-wave PAW DFT, at 570 eV with a Fermi–Dirac smearing of 0.1 eV and no spin–orbit coupling, in a cell of 128 sites at the cold lattice. r²SCAN relaxed this named jump's ends, from shaken starts, and its path, by a nudged elastic band of five images that also tried three routes to the side, and searched its start and top for lower electronic states. Other routes through the crystal weren't searched here. On a spline through that band, and with no further relaxation, 13 images (half of them by symmetry) gave self-consistent Hamiltonians on 4×4×4 k-points, which the program projected on s, p and d orbitals on 2×2×2. The highest energy is that of a parabola through the top three. The wind is from our own script, and not from that program. It sets each Hamiltonian into the infinite crystal, solves for the scattered waves at the Fermi level (broadened by 0.06 eV) to all orders, fills them as a current would with one relaxation time for all, in both spins, and sums their work on the atom and its yielding neighbours. Between images it interpolates the Hamiltonians by a cubic, and takes more points of that wherever the force peaks. PBEsol and RPBE take the same path, scaled to each one's own volume of the crystal, and start from the same spin state. This is a jump in the bulk, whereas atoms in a thin line mostly move along its boundaries and faces.", "our tests": "From cells of 64 sites to ones of 108 or 125, r²SCAN's K changed by 1 to 11% for the own atoms of Al, Cu and Mo, by 9 µΩ·cm (over half of a value near zero) for Rh's, and by 40% for Ni in NiAl. From about 100 sites to twice as many, it changed by 7% for that jump and by 4% for one of Al in CuAl2. Twice as many images changed it by 2% or less for Mn in Cu and Nb in Al3Nb, by 3 and 12 µΩ·cm (17% and nearly all, of values near zero) for Ir in IrAl and Rh in RhSi, and by 6 to 48% for Co in Cu, Rh, Ir, W and Co2Si, whose electronic state seems to switch on the way. A band of 11 images changed it by at most 5% in five crooked jumps, and twice the broadening raised Mo's by 11%. On unrelaxed jumps in PBEsol, a rough second route through the program's own linear response gave the force at the top within about 15% in Cu and Al and 35% in Mo. The single relaxation time is untested, and matters most where electrons and holes nearly cancel.", "lab check": "This method missed its lab check. Against 14 firmly measured effective charges times resistivities, nearly all in noble or simple metals, the main method had the wrong sign in 1 (sodium, whose cold cell distorted), and erred by a factor of 1.7 on average, with a wrong sign counted as tenfold. Against 14 less certain ones it had the wrong sign in 4, and the factor was 3.3. In transition metals its sign was wrong in 3 of 4. Most measurements include the direct force, and laboratories differ severalfold. We found none for Ru, Mo, Rh, Ir, W or a compound.", "host": {"formula": "ScSi", "structure": "CrB type", "space group": "Cmcm (63)", "a, b and c in r²SCAN, Å": [3.99, 9.893, 3.665]}, "jump": {"sites": "from the Si site to another", "length, Å": 3.67, "in units of a, b and c": [0.0, 0.0, -1.0], "its path, in r²SCAN": "With its copies this jump leads only along chains. The path bends 0.5 Å off the straight line."}, "result": {"about": "K is the current's work over the whole jump, divided by the jump's length, the charge e and the current density. It's negative where the atom is pushed along the electrons' flow, towards the anode, and K over the metal's resistivity is the wind's part of this jump's effective charge Z*. The field's direct force isn't in it. An element's measured Z* combines all the jumps that carry it through the crystal, and a solute's also has the flow of vacancies around it.", "the wind's coefficient K, in µΩ·cm, for a current along the jump": {"r²SCAN": -243, "PBEsol": -197, "RPBE": -228}, "K with the Fermi level 0.05 eV lower and higher, in r²SCAN": [-252, -233], "direction": "As calculated, with the current along the jump, the wind pushes it along the electrons' flow in each method, and their range is 21% of their mean. K's real sign may be the opposite, since this method often had the wrong sign against the few, uncertain measurements in transition metals. This record's doubts may reach the sign too.", "the size of its mean force at 10 MA/cm², in r²SCAN, eV/µm": 0.24, "the highest energy over the start, with no current, eV": {"r²SCAN": 3.38, "PBEsol": 3.48, "RPBE": 3.15}, "rates": {"about": "The common logarithm of (kT/h) exp(−E/kT), per second, for this jump once the vacancy is there, with the highest energy as E. The prefactor is assumed, so it may be a power of ten or two off. In our tests, larger cells changed such barriers by up to 7%, or by up to about 2.5 powers of ten at 105 °C.", "105 °C": {"r²SCAN": -32.2, "PBEsol": -33.5, "RPBE": -29.1}, "400 °C": {"r²SCAN": -12.2, "PBEsol": -12.9, "RPBE": -10.4}}}, "along the path, in r²SCAN": {"the atom's progress along the jump at each image, Å": [-0.01, 0.2, 0.46, 0.77, 1.12, 1.47, 1.83, 2.19, 2.55, 2.9, 3.21, 3.46, 3.68], "energy at each image, eV": [0.0, 0.22, 0.81, 1.67, 2.56, 3.17, 3.38, 3.17, 2.56, 1.67, 0.81, 0.22, 0.0], "K in each stretch between images, µΩ·cm": [-301, -316, -289, -266, -216, -114, -114, -216, -266, -289, -315, -301], "its nearest atoms in r²SCAN, Å": {"at the start": ["1 Si at 2.40", "1 Si at 2.44", "2 Sc at 2.74", "2 Sc at 2.76", "1 Sc at 2.77"], "at the top": ["1 Si at 2.29", "2 Sc at 2.47"]}, "the whole defect's resistivity, µΩ·cm per at.%": {"by our script, with Ziman's formula, along the jump": {"at the start": 13.5, "at the middle image": 23.8}, "at the start, as a mean over directions": {"by that formula": 59.6, "by the program's own solver, in r²SCAN": 47.7}}}, "doubts": ["Some of these results are doubtful; see the notes after them."], "series": ["The electrons' wind on the host atoms in conductors for wiring"], "structures, in r²SCAN": {"crystal": {"primitive vectors, Å": [[0.0, 0.0, -3.6655], [-3.9902, 0.0, 0.0], [-1.9951, 4.9464, 0.0]], "atoms, Å": ["Sc -1.9951 3.5712 -2.7491", "Sc -3.9902 1.3752 -0.9164", "Si -1.9951 0.7974 -2.7491", "Si -3.9902 4.149 -0.9164"], "supercell, in primitive vectors": [[4, 0, 0], [-2, -1, -2], [2, 3, -2]]}, "the jump's two sites, Å": [[-1.9951, 0.7974, -2.7491], [-1.9951, 0.7974, -6.4146]], "the atom and its nearest at the start, from its first site": ["Si 0 -0.003 0.01", "Si -0.001 -1.524 -1.85", "Si -0.001 -1.597 1.851", "Sc -1.976 0.58 -1.796", "Sc 1.976 0.579 -1.795", "Sc 1.993 0.58 1.827", "Sc -1.994 0.58 1.827", "Sc 0 2.766 -0.007", "Sc 1.967 -2.172 -0.009", "Sc -1.966 -2.172 -0.009", "Si 0 -0.008 3.665", "Si -3.987 -0.002 0", "Si 3.987 -0.002 0.001", "Si -1.987 3.35 -1.832", "Si 1.986 3.349 -1.832", "Si 1.996 3.355 1.834", "Si -1.997 3.355 1.834", "Sc 0.001 2.769 3.666", "Sc 0 2.806 -3.665"], "the atom and its nearest at the top, from its first site": ["Si 0.016 0.5 -1.833", "Si -0.019 -1.792 -1.833", "Sc 2.473 0.754 -1.833", "Sc -2.447 0.735 -1.833", "Sc 0.002 2.738 -0.061", "Sc 0.002 2.738 -3.605", "Si 2.04 3.415 -1.833", "Si -2.04 3.409 -1.833", "Sc 1.996 -2.137 -0.01", "Sc 1.996 -2.137 -3.656", "Sc -2.006 -2.147 -3.665", "Sc -2.006 -2.148 0", "Si -0.002 -1.475 1.761", "Si -0.002 -1.476 -5.427", "Sc 1.999 0.578 1.831", "Sc 1.999 0.578 -5.496", "Sc -2 0.579 1.832", "Sc -2 0.579 -5.497", "Si 4.066 -0.021 0.072", "Si 4.066 -0.021 -3.738"]}, "notes_on_the_results": {"doubts": ["The search found moments, which the wind's runs have, but the path was relaxed without them."]}, "run_times": ["r²SCAN relaxation of the perfect crystal (4 atoms): 29 s on 8 vCPUs (AMD EPYC).", "r²SCAN relaxations and nudged elastic band in the DFT code (127 atoms): 8,906 s on 16 vCPUs (Intel Xeon 6975P-C).", "r²SCAN single points along a jump, with their models in local orbitals, in the DFT code (127 atoms): 16,758 s on 32 vCPUs (Intel Xeon).", "PBEsol stresses of the perfect crystal, for its volume, in the DFT code (4 atoms): 46 s on 8 vCPUs (AMD EPYC).", "PBEsol single points along a jump, with their models in local orbitals, in the DFT code (127 atoms): 5,953 s on 32 vCPUs (AMD EPYC 9755).", "RPBE stresses of the perfect crystal, for its volume, in the DFT code (4 atoms): 41 s on 8 vCPUs (AMD EPYC).", "RPBE single points along a jump, with their models in local orbitals, in the DFT code (127 atoms): 4,120 s on 32 vCPUs (AMD EPYC).", "r²SCAN residual resistivity in the DFT code, in which at least one calculation stopped for want of memory: 2,597 s on 16 vCPUs (Intel Xeon).", "r²SCAN residual resistivity in the DFT code (127 atoms): 45 s on one H100."]}